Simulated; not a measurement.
{"formula": "BaV8O21", "space_group": "P-1", "property": "point defect", "of": {"defect": "W on V's site", "site": ["V", "2i", 0.4553, 0.1803, 0.0753]}, "method": {"name": "r²SCAN supercell at one k-point, searched from several starting structures in PBEsol, relaxed in VASP, given its energies by single points in our DFT code, corrected for its size, and set against HSE06's band edges", "program": "VASP 6.6.1 for the supercells' structures, with our DFT code for their energies, our DFT code for the band edges and the permittivity, and pydefect 0.10.1 for the correction", "known_error": "Twenty donors' levels were 0.15 eV from measured ones on average, but the seven deeper than 0.1 eV were 0.4 off and the worst 1.4; formation energies were 0.5 eV off for Schottky and Frenkel pairs, nearly all in halides, and a like calculation of neutral oxygen vacancies was 0.8 eV off. All those tests but the oxygen vacancies' had VASP's energies for the supercells, and not our DFT code's. The cells weren't relaxed again in our DFT code, which would usually change the energies only slightly."}, "notes": ["But for a few atoms, the crystal's cell is nearly 2 copies of a smaller one. The smaller cell's bands and phonon branches are folded into this one's zone, so a gap may be direct, or a state or mode lie at Γ, only by that folding.", "Spin–orbit coupling is left out, though it is strong in the 5d shell of W, so any level or spin that involves that shell is less sure.", "The remaining notes are on the crystal's structure and ground state.", "The gap in r²SCAN is typically 20 to 30% too narrow, by our tests."], "caution": "Some of these results are doubtful; see the notes after them.", "structure": {"cell": {"a": 7.108, "b": 7.745, "c": 14.863, "alpha": 89.04, "beta": 89.86, "gamma": 76.87}, "sites": [["Ba", "2i", 0.2364, 0.053, 0.689], ["V", "2i", 0.0445, 0.8197, 0.9249], ["V", "2i", 0.083, 0.6637, 0.5214], ["V", "2i", 0.0712, 0.6195, 0.7293], ["V", "2i", 0.1568, 0.3772, 0.9275], ["V", "2i", 0.3426, 0.625, 0.0725], ["V", "2i", 0.4306, 0.3813, 0.269], ["V", "2i", 0.4117, 0.3397, 0.4762], ["V", "2i", 0.4553, 0.1803, 0.0753], ["O", "1a", 0, 0, 0], ["O", "1d", 0.5, 0, 0], ["O", "2i", 0.0249, 0.9098, 0.8264], ["O", "2i", 0.0319, 0.8154, 0.4455], ["O", "2i", 0.0639, 0.7698, 0.6242], ["O", "2i", 0.0959, 0.6111, 0.0335], ["O", "2i", 0.1071, 0.5716, 0.8587], ["O", "2i", 0.1423, 0.4236, 0.4667], ["O", "2i", 0.1325, 0.4251, 0.6878], ["O", "2i", 0.1727, 0.3335, 0.2611], ["O", "2i", 0.1913, 0.2344, 0.0492], ["O", "2i", 0.1931, 0.2236, 0.8555], ["O", "2i", 0.303, 0.7777, 0.1427], ["O", "2i", 0.3086, 0.765, 0.9514], ["O", "2i", 0.321, 0.6861, 0.7428], ["O", "2i", 0.3526, 0.5862, 0.523], ["O", "2i", 0.3907, 0.5706, 0.3123], ["O", "2i", 0.3927, 0.4274, 0.1408], ["O", "2i", 0.4026, 0.3872, 0.9652], ["O", "2i", 0.4324, 0.191, 0.5536], ["O", "2i", 0.4489, 0.2289, 0.3752], ["O", "2i", 0.4837, 0.0892, 0.1734]], "relaxed_in": "r²SCAN", "starting_structure": "a calculated one from the Materials Project"}, "values": {"host_band_gap_eV": 2.41, "stable_charges": [1, 0], "further_charges_may_be_stable": true, "transition_levels": [{"charges": "+1/0", "above_valence_band_eV": 2.31, "below_conduction_band_eV": 0.11, "kind": "probably a shallow donor"}], "formation_energy_with_fermi_level_at_valence_band_top_eV": {"+1": -2.1, "0": 0.21}, "formation_energy_with_fermi_level_in_mid_gap_eV": -0.89, "growth_for_these_energies": {"favours_the_defect": "most", "chemical_potentials_from_elements_at_0_K_eV": {"W": -5.71, "V": -5.72}, "in_equilibrium_with": ["the phases into which the crystal would decompose, in its place", "solid BaV₂O₆ from the Materials Project", "solid V₂O₅ from our own calculations", "solid WO₃ from the Materials Project", "solid BaV₃O₈ from the Materials Project"]}, "unpaired_electrons": {"+1": 0, "0": 1}}, "ground_state": {"method": "r²SCAN", "program": "our DFT code", "energy_above_hull_meV_per_atom": 9, "magnetic_order": "none"}, "notes_on_the_results": {"notes": ["Charges from +1 to −1 were calculated, in a supercell of 120 atoms whose images lie 9.2 Å apart. There, at one mean-value k-point, away from Γ, VASP relaxed 13 defect structures with PBEsol, and then, with r²SCAN, the best at each charge that the defect held. A relaxation stops, often at its first step in the second functional, once it is predicted to gain under 4 meV more in the first or 8 meV in the second, and that gain is counted. One that runs out of steps may have up to 50 meV left. The size correction (after Kumagai and Oba) uses a static permittivity of 13 to 31 by axis. Of three sites it is on the one that is lowest at a charge of +1, by 0.16 and 0.20 eV in PBEsol. Its other charges were started only there, and on another site its levels may differ. Of the eight sites that V has, only three were calculated.", "Aligned by the mean electrostatic potential, HSE06's valence-band top lies 0.59 eV below r²SCAN's, and its conduction-band bottom 0.46 eV above r²SCAN's, whose gap is 1.37 eV with the supercell's settings. Unless it is said below, a deep level stays put while those edges move, so its depth changes by that edge's shift.", "The formation energies and levels are from single points in our DFT code with r²SCAN, at the same k-point, on the structures that VASP relaxed: the perfect cell's and the defect's at charges of +1, 0 and −1. The elements' energies are our DFT code's too, as the chemical potentials are. The structures, the spins and the orbitals that decide which states count are VASP's. So are r²SCAN's own gap and band edges above.", "At a charge of 0 the electron has a wide orbital made of the band's own states, so that electron's energy is counted from the conduction-band bottom, and moves with it from r²SCAN to HSE06.", "At a charge of +1, it has 4 O at 1.72 to 1.91 Å, where V had 4 O at 1.60 to 1.87 Å. At a charge of 0, with one unpaired electron and 67% of the atoms' spin on seven V, it has 4 O at 1.73 to 1.90 Å, where V had 4 O at 1.60 to 1.87 Å.", "These energies put the crystal 9 meV per atom above its competing phases of other formulas, which is within the functional's error, so it is taken as level with them, which narrows the chemical potentials' range or fixes them.", "Where W has a partly filled d or f shell, its levels are less sure, since r²SCAN misplaces such a shell. At a charge of −1 the extra electrons spread widely from each of the search's usual starting structures that settled in PBEsol, whose conduction band lies too low. So four distorted starting structures were relaxed again at a k-point where that band lies 0.27 eV higher. None gave a settled structure with those electrons localised in the gap. A DX centre isn't ruled out.", "With the Fermi level at the valence-band top, the formation energy is 3.12 eV at a charge of −1. By these runs that charge is never stable, and in a larger cell the defect may not keep it.", "O₂ is taken as no richer than at 1000 K and 1 bar, and all else is at 0 K. With the Fermi level less than 2.10 eV above the valence-band top its energy is below zero, so it would form until it had pushed the Fermi level back.", "The level (+1/0) is probably shallow, since nearly all of its depth is the correction for the cell's size. Only the nearest neighbours are listed, so longer bonds may be left out. In such a compound of V, HSE06's gap may be too wide as well as too narrow, and the levels' depths err with it. The edges' error also passes into the formation energies of charged states, and of those with a shallow or localised carrier."]}, "run_times": {"this_property": ["Our DFT code, r²SCAN single point (60 atoms, 18 k-points): 47 s on 4 vCPUs (Intel Xeon 6975P-C).", "Our DFT code, HSE06 single point (60 atoms, 12 k-points): 5.7 min on 32 vCPUs (Intel Xeon).", "Our DFT code, r²SCAN single point with band energies (60 atoms, 24 k-points, bands at 4 k-points): 18 s on 16 vCPUs (AMD EPYC).", "Our DFT code, r²SCAN DFPT Γ-point phonons, permittivity and Born charges with their ground state (60 atoms, 32 k-points, further k-points of its own for the field's response): 32 min on 16 vCPUs (AMD EPYC).", "pydefect, finite-size charge corrections, 14 runs: 2 to 4 s each on 4 vCPUs, summing to 33 s.", "Our DFT code, r²SCAN single point, 4 runs (120 atoms, 1 k-point): from 53 s to 6.3 min (spin-polarised) on 4 vCPUs (Intel Xeon), summing to 13 min.", "Its runs, timed or not, include those on the perfect crystal, and any on an element, but not those behind its hull of competing phases."]}}